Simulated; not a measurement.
{"formula": "C13H16N2O6", "space_group": "P-1", "property": "electric field gradients and quadrupole couplings", "method": {"name": "r²SCAN+rVV10", "program": "dft", "known_error": "In our tests on 74 crystals, 83 quadrupole couplings of various elements lay typically 10% from the measured ones, and within 25% four times in five, though small ones can be far off."}, "notes": ["The gradients are for atoms at rest. Vzz is the tensor's principal value of largest size. A coupling is the size of eQVzz/h, for the isotope's tabulated quadrupole moment Q (Stone, IAEA, INDC(NDS)-0833, 2021). A site's number counts its element's sites in the structure's order.", "Our tests had no ²H, and no ¹⁴N in a molecule. Where water or a CH₃, NH₃ or NH₄ group turns, a measured coupling is an average, and can be far smaller.", "The remaining notes are on the crystal's structure and ground state.", "In a crystal of molecules, the gap in r²SCAN+rVV10 was typically 35 to 45% narrower than by G₀W₀ in our tests."], "caution": "Some of these results are doubtful; see the notes after them.", "values": {"sites": {"C1": {"Vzz_1e21_V_per_m2": 4.09, "asymmetry": 0.36}, "C2": {"Vzz_1e21_V_per_m2": 2.9, "asymmetry": 0.98}, "C3": {"Vzz_1e21_V_per_m2": -0.94, "asymmetry": 0.78}, "C4": {"Vzz_1e21_V_per_m2": 1.6, "asymmetry": 0.25}, "C5": {"Vzz_1e21_V_per_m2": 4.03, "asymmetry": 0.35}, "C6": {"Vzz_1e21_V_per_m2": 5.23, "asymmetry": 0.12}, "C7": {"Vzz_1e21_V_per_m2": 1.76, "asymmetry": 0.84}, "C8": {"Vzz_1e21_V_per_m2": 0.96, "asymmetry": 0.97}, "C9": {"Vzz_1e21_V_per_m2": 1.72, "asymmetry": 0.18}, "C10": {"Vzz_1e21_V_per_m2": 0.73, "asymmetry": 0.22}, "C11": {"Vzz_1e21_V_per_m2": 5.19, "asymmetry": 0.05}, "C12": {"Vzz_1e21_V_per_m2": 0.8, "asymmetry": 0.47}, "C13": {"Vzz_1e21_V_per_m2": -2.95, "asymmetry": 0.97}, "H1": {"Vzz_1e21_V_per_m2": 2.69, "asymmetry": 0.04, "isotope": "2H", "quadrupole_coupling_size_MHz": 0.186, "highest_NQR_line_MHz": 0.141}, "H2": {"Vzz_1e21_V_per_m2": 2.76, "asymmetry": 0.01, "isotope": "2H", "quadrupole_coupling_size_MHz": 0.191, "highest_NQR_line_MHz": 0.143}, "H3": {"Vzz_1e21_V_per_m2": 2.76, "asymmetry": 0.07, "isotope": "2H", "quadrupole_coupling_size_MHz": 0.191, "highest_NQR_line_MHz": 0.147}, "H4": {"Vzz_1e21_V_per_m2": 2.62, "asymmetry": 0.05, "isotope": "2H", "quadrupole_coupling_size_MHz": 0.181, "highest_NQR_line_MHz": 0.138}, "H5": {"Vzz_1e21_V_per_m2": 2.64, "asymmetry": 0.05, "isotope": "2H", "quadrupole_coupling_size_MHz": 0.183, "highest_NQR_line_MHz": 0.139}, "H6": {"Vzz_1e21_V_per_m2": 2.65, "asymmetry": 0.07, "isotope": "2H", "quadrupole_coupling_size_MHz": 0.183, "highest_NQR_line_MHz": 0.141}, "H7": {"Vzz_1e21_V_per_m2": 2.87, "asymmetry": 0.02, "isotope": "2H", "quadrupole_coupling_size_MHz": 0.198, "highest_NQR_line_MHz": 0.15}, "H8": {"Vzz_1e21_V_per_m2": 2.77, "asymmetry": 0.0, "isotope": "2H", "quadrupole_coupling_size_MHz": 0.192, "highest_NQR_line_MHz": 0.144}, "H9": {"Vzz_1e21_V_per_m2": 2.73, "asymmetry": 0.09, "isotope": "2H", "quadrupole_coupling_size_MHz": 0.189, "highest_NQR_line_MHz": 0.146}, "H10": {"Vzz_1e21_V_per_m2": 2.79, "asymmetry": 0.01, "isotope": "2H", "quadrupole_coupling_size_MHz": 0.193, "highest_NQR_line_MHz": 0.145}, "H11": {"Vzz_1e21_V_per_m2": 2.82, "asymmetry": 0.03, "isotope": "2H", "quadrupole_coupling_size_MHz": 0.195, "highest_NQR_line_MHz": 0.148}, "H12": {"Vzz_1e21_V_per_m2": 2.73, "asymmetry": 0.07, "isotope": "2H", "quadrupole_coupling_size_MHz": 0.188, "highest_NQR_line_MHz": 0.145}, "H13": {"Vzz_1e21_V_per_m2": 2.81, "asymmetry": 0.02, "isotope": "2H", "quadrupole_coupling_size_MHz": 0.194, "highest_NQR_line_MHz": 0.147}, "H14": {"Vzz_1e21_V_per_m2": 2.82, "asymmetry": 0.04, "isotope": "2H", "quadrupole_coupling_size_MHz": 0.195, "highest_NQR_line_MHz": 0.148}, "H15": {"Vzz_1e21_V_per_m2": 2.79, "asymmetry": 0.02, "isotope": "2H", "quadrupole_coupling_size_MHz": 0.193, "highest_NQR_line_MHz": 0.146}, "H16": {"Vzz_1e21_V_per_m2": 2.75, "asymmetry": 0.03, "isotope": "2H", "quadrupole_coupling_size_MHz": 0.19, "highest_NQR_line_MHz": 0.144}, "O1": {"Vzz_1e21_V_per_m2": 20.6, "asymmetry": 0.77, "isotope": "17O", "quadrupole_coupling_size_MHz": 12.7, "highest_NQR_line_MHz": 3.5}, "O2": {"Vzz_1e21_V_per_m2": -14.8, "asymmetry": 0.07, "isotope": "17O", "quadrupole_coupling_size_MHz": 9.13, "highest_NQR_line_MHz": 2.74}, "O3": {"Vzz_1e21_V_per_m2": 14.5, "asymmetry": 0.35, "isotope": "17O", "quadrupole_coupling_size_MHz": 8.95, "highest_NQR_line_MHz": 2.62}, "O4": {"Vzz_1e21_V_per_m2": 20.7, "asymmetry": 0.76, "isotope": "17O", "quadrupole_coupling_size_MHz": 12.8, "highest_NQR_line_MHz": 3.53}, "O5": {"Vzz_1e21_V_per_m2": -15.2, "asymmetry": 0.05, "isotope": "17O", "quadrupole_coupling_size_MHz": 9.43, "highest_NQR_line_MHz": 2.83}, "O6": {"Vzz_1e21_V_per_m2": 14.9, "asymmetry": 0.36, "isotope": "17O", "quadrupole_coupling_size_MHz": 9.24, "highest_NQR_line_MHz": 2.7}, "N1": {"Vzz_1e21_V_per_m2": -12.6, "asymmetry": 0.39, "Vzz_axis": "at 32° to its shortest bond (to C)", "isotope": "14N", "quadrupole_coupling_size_MHz": 6.21, "highest_NQR_line_MHz": 5.25}, "N2": {"Vzz_1e21_V_per_m2": -12.5, "asymmetry": 0.41, "Vzz_axis": "at 32° to its shortest bond (to C)", "isotope": "14N", "quadrupole_coupling_size_MHz": 6.15, "highest_NQR_line_MHz": 5.25}}}, "structure": {"cell": {"a": 8.209, "b": 8.845, "c": 10.775, "alpha": 69.28, "beta": 79.95, "gamma": 63.43}, "sites": [["C", "2i", 0.0351, 0.1415, 0.1122], ["C", "2i", 0.0302, 0.764, 0.4588], ["C", "2i", 0.0252, 0.272, 0.2838], ["C", "2i", 0.0731, 0.7648, 0.5861], ["C", "2i", 0.0918, 0.7414, 0.8041], ["C", "2i", 0.1826, 0.2593, 0.6467], ["C", "2i", 0.2183, 0.1232, 0.2814], ["C", "2i", 0.2304, 0.085, 0.1508], ["C", "2i", 0.2837, 0.2065, 0.0317], ["C", "2i", 0.3486, 0.298, 0.6101], ["C", "2i", 0.3599, 0.6325, 0.112], ["C", "2i", 0.3796, 0.4792, 0.2364], ["C", "2i", 0.4609, 0.2167, 0.0156], ["H", "2i", 0.0021, 0.9651, 0.8808], ["H", "2i", 0.0248, 0.4038, 0.2501], ["H", "2i", 0.0723, 0.3557, 0.6885], ["H", "2i", 0.1862, 0.6128, 0.8656], ["H", "2i", 0.2327, 0.0034, 0.364], ["H", "2i", 0.213, 0.1266, 0.717], ["H", "2i", 0.2487, 0.4711, 0.2631], ["H", "2i", 0.3214, 0.9462, 0.1612], ["H", "2i", 0.2516, 0.7569, 0.1218], ["H", "2i", 0.3252, 0.1606, 0.2885], ["H", "2i", 0.3167, 0.4312, 0.5399], ["H", "2i", 0.3338, 0.612, 0.0247], ["H", "2i", 0.4005, 0.2904, 0.6998], ["H", "2i", 0.4186, 0.5004, 0.3184], ["H", "2i", 0.4556, 0.2022, 0.566], ["H", "2i", 0.4819, 0.3534, 0.2244], ["O", "2i", 0.022, 0.2515, 0.9725], ["O", "2i", 0.1149, 0.7905, 0.3553], ["O", "2i", 0.1172, 0.2685, 0.5257], ["O", "2i", 0.2025, 0.8252, 0.7109], ["O", "2i", 0.4141, 0.8893, 0.9095], ["O", "2i", 0.4678, 0.3509, 0.9107], ["N", "2i", 0.168, 0.2951, 0.9378], ["N", "2i", 0.1914, 0.8225, 0.5865]], "relaxed_in": "r²SCAN+rVV10", "starting_structure": "a measured one from the Crystallography Open Database"}, "ground_state": {"method": "r²SCAN+rVV10", "program": "dft", "energy_above_hull_meV_per_atom": 311, "magnetic_order": "none"}, "notes_on_the_results": {"notes": ["By Löwdin's projections, N1's p orbital along the axis of Vzz holds 1.55 electrons, and the two across it 1.01 each on average; N2's p orbital along the axis of Vzz holds 1.54 electrons, and the two across it 1.01 each on average. These counts move charge from anions to cations, so they compare only between sites with like neighbours, and to about 0.03 electron. In our tests such counts followed large changes of a gradient, but not always those of about 10%.", "Where the asymmetry is near 1, Vzz's sign and axis say little.", "The remaining notes are on the crystal's structure and ground state.", "Its volume ends 9% smaller than in the measured structure from which it began. The calculation leaves out thermal and zero-point expansion."]}, "run_times": {"this_property": ["r²SCAN+rVV10 single point with electric field gradients (74 atoms, 75 k-points): 35 s on 16 vCPUs (Intel Xeon).", "r²SCAN+rVV10 single point (74 atoms, 75 k-points): 49 s on 16 vCPUs (Intel Xeon).", "Together these used 22 vCPU-minutes."]}}